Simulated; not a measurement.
{"film": "amorphous ZrO₂", "gas": "Kr", "method": "Plane-wave PAW DFT in VASP 6.6.1, at Γ, in fixed periodic cells with one neutral molecule or atom of the gas. The learned potential PET-MAD-S 1.6, with D3, proposed the sites and paths, and chose the optimiser's steps. Any structure here was then relaxed on r²SCAN+rVV10's own forces, with a cutoff of 400 eV and VASP's standard PAW datasets for most non-metals. Those settings also gave the vibrations, and leave multiple bonds such as N₂'s about 1% too long. Energies are single points at those structures, with more accurate datasets and a cutoff of 600 eV, in r²SCAN+rVV10, rev-vdW-DF2, PBE0-D3(BJ) and r²SCAN. The last lacks long-range dispersion, and any of them may prefer another site or path than the first's. Spin is assumed to be absent. Energies have no zero-point or thermal term, unless they say so.", "cells": "The film is modelled by 6 periodic cells, with no surface, which were chosen from 12 for a low energy and a wide gap. First the learned potential PET-MAD-S 1.6 quenched them from the melt at a median of about 70 K/ps, with springs to keep hot anions from pairing. r²SCAN, in an earlier build of our DFT code, then aged each by keeping whichever of over 100 local disturbances lowered it, and r²SCAN+rVV10 relaxed it to zero stress. This case tried 5 of them, with their atoms relaxed again in VASP.", "check_against_measurements": "This case has no verdict of its own. r²SCAN+rVV10's medians, with zero-point energy, were compared with measurements by marks that were set beforehand. Plain, melt-quenched amorphous SiO₂ passes, against silica glass. For He, Ne, H₂, O₂, Ar and N₂ the barriers to diffusion are off by 0.11 eV (14%) on average, and the permeabilities, at 200 to 1,000 °C, by a factor of 5. With Kr too, the permeabilities' activation energies are off by 0.16 eV (19%). Ar's barriers are too high, and O₂'s and N₂'s too low. SiO₂ of ordinary density that was built by bond switching is too open: its permeabilities are about 30 times too high, and their activation energies just miss their mark of 25%. A looser set of four barriers to diffusion, whose real films may differ from these cells, is off by 44%, and misses its mark of 35%. He's in amorphous ZrSiO₄ is within 1%, and water's is too low by under 10% in SiO₂ and by about a quarter in porous SiCOH, but H₂'s in hydrogenated carbon is six times too high. Against membranes that probably have pores or defects, with no mark, the activation energies of He and H₂ in SiC:H are six to eight times too high, and in the most methylated SiCOH, He's is about 20% too high and CO₂'s a third of the measured one. So a deposited film may pass a gas far more easily than these cells do.", "known_errors": "These are of the barrier to permeation in r²SCAN+rVV10, with percentages of the values' mean size. A case's cells scatter by 0.42 eV (37%) on average, as a standard deviation, so a median of five is itself rough. In cells of 22 films, nearly all of light elements, eight k-points or single points in a second code (our DFT code) each moved it by under 0.01 eV (under 1%) on average. Relaxing at the final settings moved it by 0.02 eV (1%), mostly through one cell that fell by a fifth. In the learned potential, eight copies of the cell with one molecule lowered it by 0.04 eV (3%) on average, and by up to 0.12 eV, in the 20 that converged. A harder search from another seed gave the same value, to 0.03 eV, in 24 of 28 cells, a lower one in two, a higher one in one, and no path in one. ", "film_alone": {"atoms_in_a_cell": {"O": 72, "Zr": 36}, "density_g_per_cm3": 5.53, "median_gap_at_Γ_eV": {"r²SCAN+rVV10": 4.04, "rev-vdW-DF2": 3.6, "PBE0-D3(BJ)": 5.9, "r²SCAN": 4.06}}, "definitions": "A cell's path is the lowest that was found on which the gas can go on without end, in any one direction, through the periodic film. A window is a narrow place between two voids, and a top is a maximum of the energy along a path. The barrier to permeation is the highest top's energy minus the free gas's, and is negative where the whole path lies below that. The barrier to diffusion is that top's energy minus the cell's lowest site's, for a gas that has come to equilibrium among the sites. The gas has to stay whole, with no new covalent bond, though it may bind to a metal's ion, and H₂O, NH₃, HF and H₂ to any cation. Nothing here includes pinholes, cracks, grain boundaries, pores wider than a cell or transport after a reaction, any of which can carry far more in a real film. The potential searched the windows, dropping any hop in which the gas reacts, and it alone shows that a path joins up. DFT converged those of its tops that could be the highest, and their rivals, and then relaxed to both sides of the highest. A ring is a loop of the film's bonds at that top. The gas is followed in straight lines from the top to the minima on both sides, and may cross the smallest ring well before or after the top, which counts only if that ring is still whole. A larger ring is also named if one was found around the gas at the top. A top's lowest vibration is taken for the one along the path, and is left out. The gas's vibrations are harmonic, with the film held. One whose force constant is negative or under 0.05 eV/Å² is listed as soft, and is raised to that wherever it's used. The film's strain energy is that of its atoms as they stand, with the gas taken away, minus the relaxed film's. Two of the film's atoms count as bonded up to 0.33 Å beyond their covalent radii's sum, but not a metal to a metal, Si or Ge, nor two cations that only share an edge. A bond is listed as broken or made only if their distance also changes by more than 0.5 Å.", "cells_with_a_value": 4, "doubts": ["Some of these results are doubtful; see the notes after them."], "median_barrier_to_permeation_eV": {"r²SCAN+rVV10": 6.21, "rev-vdW-DF2": 6.18, "PBE0-D3(BJ)": 5.94, "r²SCAN": 6.59}, "methods_with_dispersion_agree_on_that": {"on_the_sign": true, "spread_eV": 0.27, "as_a_percent_of_r²SCAN+rVV10's": 4}, "median_barrier_to_diffusion_eV": {"r²SCAN+rVV10": 4.19, "rev-vdW-DF2": 4.09, "PBE0-D3(BJ)": 3.93, "r²SCAN": 4.15}, "r²SCAN+rVV10's_medians_with_the_gas's_zero-point_energy_eV": {"permeation": 6.24, "diffusion": 4.19}, "rough_permeability": {"about": "By transition-state theory at each cell's highest top alone: (kT/h) × (q_top/q_gas) × exp(−E/kT) × L²/(3V) ÷ RT. E is the barrier to permeation with no zero-point energy, L the path's repeat and V the cell's volume. q_top is the partition function of the gas's vibrations there, less the lowest, and q_gas the free ideal gas's in a unit volume, both from the bottoms of their wells. Every method takes r²SCAN+rVV10's vibrations. For a dilute gas, the flux through a film is this times the difference in pressure, divided by the thickness. It leaves out other paths and tops, tunnelling, the film's own motion and any change in the film on heating. It's therefore uncertain by a power of ten at best, and by many where the barrier is high, the film is cold or the cells differ.", "median_log10_of_mol_per_m_s_Pa": {"25 °C": {"r²SCAN+rVV10": -120.0, "rev-vdW-DF2": -119.5, "PBE0-D3(BJ)": -115.4, "r²SCAN": -126.4}, "200 °C": {"r²SCAN+rVV10": -81.0, "rev-vdW-DF2": -80.7, "PBE0-D3(BJ)": -78.2, "r²SCAN": -85.0}, "400 °C": {"r²SCAN+rVV10": -61.3, "rev-vdW-DF2": -61.1, "PBE0-D3(BJ)": -59.3, "r²SCAN": -64.1}}, "r²SCAN+rVV10's_in_each_cell": {"25 °C": [-125.6, -115.0, -125.0, -108.9], "200 °C": [-84.6, -77.9, -84.2, -74.0], "400 °C": [-63.8, -59.1, -63.5, -56.3]}}, "by_cell": {"cell 1": {"search": "The potential tried 70 windows and relaxed 206 hops among 81 sites, in 81,503 force calls. The path repeats after 10.8 Å. DFT was run at 2 of its 16 tops, and at 0 of rival paths.", "highest_top": {"energy_above_the_free_gas_eV": {"r²SCAN+rVV10": 6.54, "rev-vdW-DF2": 6.44, "PBE0-D3(BJ)": 6.37, "r²SCAN": 6.95}, "r²SCAN+rVV10": {"it_is": "a converged saddle", "zero-point_energy_above_the_free_gas's_eV": 0.03, "gas's_wavenumbers_per_cm": [200, 220], "nearest_contacts_Å": "Kr···O 2.55, Kr···O 2.56, Kr···O 2.60, Kr···O 2.68, Kr···Zr 2.73, Kr···O 2.79", "gas's_Bader_charge": 0.01, "from_its_centre_to_the_untouched_film's_nearest_atom_Å": 1.68, "film's_largest_move_Å": "O 1.67", "film's_strain_energy_eV": 4.58, "part_of_that_which_stays_once_the_film_is_relaxed_without_the_gas_eV": 2.68, "film's_bonds_changed": {"broken": {"Zr–O": 15}, "made": {"Zr–O": 15}}, "film's_atoms_within_4_Å_of_that_centre": "O 1.91 -1.51 -0.78; O -1.10 0.76 2.18; O -1.59 1.71 -1.14; O -0.28 -0.02 -2.67; Zr 1.97 -1.37 1.31; O 0.15 -1.77 2.15; O 1.07 2.75 -0.65; Zr 0.26 2.04 -2.24; Zr -2.01 2.30 0.93; O 2.15 0.69 -2.58; Zr -2.32 0.13 -2.53; Zr 0.46 1.61 3.22; Zr -1.57 -1.07 3.12; O 2.06 -0.02 3.06; O 2.12 2.35 2.02; Zr 3.48 -0.45 -1.46; O 3.74 -0.52 0.65; Zr 0.90 -1.42 -3.44; O 1.58 -3.42 0.73; O -2.41 -1.97 -2.30; O -0.55 3.19 2.13; O -3.47 1.08 1.38"}}, "barrier_to_diffusion_eV": {"r²SCAN+rVV10": 4.07, "rev-vdW-DF2": 3.93, "PBE0-D3(BJ)": 3.91, "r²SCAN": 4.05}, "the_step_across_that_top_in_r²SCAN+rVV10": {"gas's_move_Å": 3.2, "film's_largest_move_Å": 1.2, "smallest_ring_found_that_the_gas_passes_through": "Zr₅O₅", "top_above_the_minima_on_its_two_sides,_at_the_relaxations'_settings_eV": [2.56, 0.62]}}, "cell 2": {"search": "The potential tried 73 windows and relaxed 170 hops among 66 sites, in 74,522 force calls. The path repeats after 10.8 Å. DFT was run at 6 of its 7 tops, and at 6 of rival paths.", "highest_top": {"energy_above_the_free_gas_eV": {"r²SCAN+rVV10": 5.92, "rev-vdW-DF2": 5.93, "PBE0-D3(BJ)": 5.55, "r²SCAN": 6.28}, "r²SCAN+rVV10": {"it_is": "a converged saddle", "zero-point_energy_above_the_free_gas's_eV": 0.03, "gas's_wavenumbers_per_cm": [130, 270], "nearest_contacts_Å": "Kr···O 2.48, Kr···Zr 2.56, Kr···Zr 2.65, Kr···O 2.71, Kr···O 2.76, Kr···O 2.77", "gas's_Bader_charge": 0.03, "from_its_centre_to_the_untouched_film's_nearest_atom_Å": 1.12, "film's_largest_move_Å": "O 1.90", "film's_strain_energy_eV": 3.85, "film's_bonds_changed": {"broken": {"Zr–O": 2}, "made": {"Zr–O": 2}}, "film's_atoms_within_4_Å_of_that_centre": "O 1.40 -1.06 1.76; Zr -2.34 1.00 -0.27; Zr 2.24 -1.40 -0.27; O -1.73 0.16 -2.07; O -1.08 1.97 1.61; O 2.66 0.64 0.42; O -2.65 -0.54 0.95; O 1.40 0.10 -2.53; Zr -0.29 -1.15 -2.94; O -1.24 2.74 -1.08; O 1.20 -3.17 0.27; O 1.64 -2.26 -2.06; Zr 0.14 1.14 3.39; O -0.89 -2.89 -2.04; Zr 2.78 2.39 -0.53; O 1.33 3.51 0.33; Zr -0.63 3.85 0.51; Zr 1.06 -2.98 2.40"}}, "barrier_to_diffusion_eV": {"r²SCAN+rVV10": 4.31, "rev-vdW-DF2": 4.25, "PBE0-D3(BJ)": 3.96, "r²SCAN": 4.25}, "the_step_across_that_top_in_r²SCAN+rVV10": {"gas's_move_Å": 5.4, "film's_largest_move_Å": 1.0, "smallest_ring_found_that_the_gas_passes_through": "Zr₅O₅", "top_above_the_minima_on_its_two_sides,_at_the_relaxations'_settings_eV": [4.36, 2.47]}}, "cell 3": {"search": "The potential tried 70 windows and relaxed 232 hops among 80 sites, in 77,189 force calls. The path repeats after 10.9 Å. DFT was run at 1 of its 8 tops, and at 0 of rival paths.", "highest_top": {"energy_above_the_free_gas_eV": {"r²SCAN+rVV10": 6.51, "rev-vdW-DF2": 6.44, "PBE0-D3(BJ)": 6.33, "r²SCAN": 6.9}, "r²SCAN+rVV10": {"it_is": "a converged saddle", "zero-point_energy_above_the_free_gas's_eV": 0.02, "gas's_wavenumbers_per_cm": [170, 230], "nearest_contacts_Å": "Kr···O 2.50, Kr···O 2.52, Kr···O 2.59, Kr···O 2.64, Kr···O 2.65, Kr···Zr 2.79", "gas's_Bader_charge": -0.02, "from_its_centre_to_the_untouched_film's_nearest_atom_Å": 1.78, "film's_largest_move_Å": "O 1.72", "film's_strain_energy_eV": 3.57, "film's_bonds_changed": {"broken": {"Zr–O": 4}, "made": {"Zr–O": 3}}, "film's_atoms_within_4_Å_of_that_centre": "O 0.70 1.55 1.83; O 0.51 -2.42 0.46; O -2.17 -0.59 -1.29; O 2.16 -0.63 -1.38; O -0.33 2.41 -1.06; Zr -1.49 -2.36 -0.10; Zr -2.28 1.43 -0.96; Zr 1.30 2.68 0.25; Zr 3.04 -0.59 0.80; O -1.91 2.40 0.95; Zr -1.15 1.54 2.61; O -0.68 -2.44 -2.07; Zr 1.40 -2.58 -1.48; O 1.97 -1.26 2.52; O -2.43 -0.06 2.44; O 3.14 1.51 0.34; Zr 0.60 -2.86 2.52; O 3.08 -2.55 0.07"}}, "barrier_to_diffusion_eV": {"r²SCAN+rVV10": 4.57, "rev-vdW-DF2": 4.41, "PBE0-D3(BJ)": 4.57, "r²SCAN": 4.56}, "the_step_across_that_top_in_r²SCAN+rVV10": {"gas's_move_Å": 5.0, "film's_largest_move_Å": 2.2, "smallest_ring_found_that_the_gas_passes_through": "Zr₅O₅", "top_above_the_minima_on_its_two_sides,_at_the_relaxations'_settings_eV": [4.13, 0.69]}}, "cell 5": {"search": "The potential tried 70 windows and relaxed 204 hops among 68 sites, in 75,182 force calls. The path repeats after 11.1 Å. DFT was run at 2 of its 10 tops, and at 2 of rival paths.", "highest_top": {"energy_above_the_free_gas_eV": {"r²SCAN+rVV10": 5.56, "rev-vdW-DF2": 5.52, "PBE0-D3(BJ)": 5.53, "r²SCAN": 5.98}, "r²SCAN+rVV10": {"it_is": "a converged saddle", "zero-point_energy_above_the_free_gas's_eV": 0.02, "gas's_wavenumbers_per_cm": [140, 230], "nearest_contacts_Å": "Kr···O 2.52, Kr···O 2.64, Kr···Zr 2.66, Kr···O 2.85, Kr···O 2.92, Kr···O 2.96", "gas's_Bader_charge": 0.01, "from_its_centre_to_the_untouched_film's_nearest_atom_Å": 1.79, "film's_largest_move_Å": "O 3.04", "film's_strain_energy_eV": 4.16, "part_of_that_which_stays_once_the_film_is_relaxed_without_the_gas_eV": 2.97, "film's_bonds_changed": {"broken": {"Zr–O": 6}, "made": {"Zr–O": 6}}, "film's_atoms_within_4_Å_of_that_centre": "O -0.92 -1.87 -1.41; O 2.34 0.60 1.05; Zr 1.22 2.33 0.43; O -0.93 2.69 0.15; O -2.31 -0.26 1.77; O 1.55 -2.48 -0.42; Zr -2.38 -1.79 0.19; O -2.82 0.17 -0.97; Zr -1.69 1.98 1.94; O -0.91 -2.94 1.24; Zr 2.88 -1.48 0.91; O 0.96 2.89 -1.49; O 0.43 2.57 2.24; Zr -1.97 -0.74 -2.79; Zr 0.80 -2.55 -2.42; O 1.68 -2.54 2.37; O -1.76 1.35 -3.19; O -0.11 -1.09 -3.78"}}, "barrier_to_diffusion_eV": {"r²SCAN+rVV10": 3.79, "rev-vdW-DF2": 3.68, "PBE0-D3(BJ)": 3.82, "r²SCAN": 3.8}, "the_step_across_that_top_in_r²SCAN+rVV10": {"gas's_move_Å": 4.0, "film's_largest_move_Å": 1.3, "smallest_ring_found_that_the_gas_passes_through": "Zr₅O₅", "top_above_the_minima_on_its_two_sides,_at_the_relaxations'_settings_eV": [1.06, 1.61]}}}, "notes_on_the_results": {"doubts": ["There is no value in cell 4. r²SCAN+rVV10 was run at 16 of the proposed tops, which left no path whose highest top it had converged. It failed at 1.", "A cell with no path may be one of the higher ones, which would leave the medians too low.", "The search in cell 1 stopped at its limit, so a lower path is more likely to have been missed there.", "In cell 2, r²SCAN+rVV10 confirmed no saddle at 1 of the path's tops, and slid well aside and below the proposal there, so the value may be too low.", "The search in cell 2 stopped at its limit, so a lower path is more likely to have been missed there.", "The search in cell 3 stopped at its limit, so a lower path is more likely to have been missed there.", "The search in cell 5 stopped at its limit, so a lower path is more likely to have been missed there."]}, "run_times": ["r²SCAN+rVV10 relaxation and vibrations of the free gas, in VASP (1 atoms): 47 s on 16 vCPUs (AMD EPYC).", "single points in r²SCAN+rVV10, then rev-vdW-DF2, then r²SCAN, then PBE0-D3(BJ), in VASP, 15 runs (1 to 109 atoms): 177 to 5,860 s each on 16 vCPUs (AMD EPYC, Intel Xeon).", "r²SCAN+rVV10 relaxation of the film alone, in VASP, 14 runs (108 atoms): 256 to 1,882 s each on 16 vCPUs (AMD EPYC, Intel Xeon).", "the search for sites and paths with the learned potential PET-MAD-S 1.6, 5 runs (109 atoms): 5,889 to 12,864 s each on 16 vCPUs (AMD EPYC, Intel Xeon).", "r²SCAN+rVV10 relaxation of the gas at a site, in VASP, 10 runs (109 atoms): 263 to 461 s each on 16 vCPUs (AMD EPYC, Intel Xeon).", "r²SCAN+rVV10 search for the saddle at a top, in VASP, 35 runs (109 atoms): 429 to 5,523 s each on 16 vCPUs (AMD EPYC, Intel Xeon).", "r²SCAN+rVV10 relaxations from both sides of the highest top, in VASP, 4 runs (109 atoms): 1,960 to 3,642 s each on 16 vCPUs (AMD EPYC, Intel Xeon).", "single points in r²SCAN+rVV10, in VASP, 9 runs (108 atoms): 376 to 644 s each on 16 vCPUs (AMD EPYC, Intel Xeon).", "r²SCAN+rVV10 vibrations of the gas in the held film, in VASP, 9 runs (109 atoms): 549 to 896 s each on 16 vCPUs (AMD EPYC, Intel Xeon)."]}